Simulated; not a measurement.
{"formula": "MgAuZnGa", "space_group": "R3m", "property": "relaxed structure and formation energy", "method": {"name": "r²SCAN", "program": "our DFT code", "known_error": "On alloys and other crystals with few anions or none in our tests, it missed measured formation enthalpies by 0.05 eV per atom and volumes by 1.5% on average. Its competing phases and elements may have used any of our builds. Put on one zero, their energies agreed within 0.13 meV per atom in nine of ten, but about one magnetic run in fifty ended in another state."}, "notes": ["A learned potential took the relaxation's first steps, and DFT finished it. No distortion of lower symmetry was looked for, except any that an order of spins or orbitals brings, so the crystal may be unstable against one.", "The values with spin–orbit coupling rest on a further run, with no atom moved. All the others leave it out. In our tests on six compounds, our DFT code and VASP differed by 0.01 eV per atom on average in the coupling's effect on the formation energy.", "The hull is built from a list of measured and predicted phases of these elements, in the same method. Most of those were relaxed by a learned potential and then loosely by DFT, which in a few left the potential's cell as it was.", "In our tests the cohesive energies of 22 transition metals missed by 0.4 eV per atom on average, and a compound carries its elements' errors in proportion.", "The states at the Fermi level are averaged over about 0.1 eV.", "The formation energy is relative to hcp Mg, fcc Au, hcp Zn and α-Ga.", "Our list of phases has no other structure of this formula, so none was compared."], "structure": {"cell": {"a": 4.358, "c": 13.229}, "sites": [["Mg", "3a", 0, 0, 0], ["Au", "3a", 0, 0, 0.2006], ["Zn", "3a", 0, 0, 0.7833], ["Ga", "3a", 0, 0, 0.5749]], "relaxed_in": "r²SCAN", "before_relaxation": {"source": "a calculated one from the Alexandria database", "space_group": "Cm", "cell": {"a": 7.694, "b": 4.411, "c": 5.155, "beta": 120.78}, "sites": [["Mg", "2a", 0, 0, 0], ["Au", "2a", 0.2017, 0, 0.6058], ["Zn", "2a", 0.7811, 0, 0.3428], ["Ga", "2a", 0.5737, 0, 0.7224]]}}, "values": {"formation_energy_eV_per_atom": -0.271, "energy_above_hull_meV_per_atom": 65, "cohesive_energy_eV_per_atom": 2.63, "band_gap_eV": 0.0, "states_at_fermi_level_per_eV_per_atom": 0.26, "unenhanced_sommerfeld_coefficient_mJ_per_K2_per_mol_of_atoms": 0.62, "density_g_per_cm3": 8.16, "volume_Å3_per_atom": 18.13, "magnetic_order": "none", "formation_energy_with_spin_orbit_eV_per_atom": -0.288, "band_gap_with_spin_orbit_eV": 0.0, "states_at_fermi_level_with_spin_orbit_per_eV_per_atom": 0.26, "dimensions_of_bonding": 3, "is_polar": true, "nearest_neighbours_Å": {"Au–Ga": 2.57, "Mg–Au": 2.65, "Au–Zn": 2.75}, "neighbours": {"Mg": "4 Au (1 at 2.65 and 3 at 3.07 Å), 3 Ga at 2.79 Å and 4 Zn (1 at 2.87 and 3 at 2.95 Å)", "Au": "3 Ga at 2.57 Å, 4 Mg (1 at 2.65 and 3 at 3.07 Å) and 3 Zn at 2.75 Å", "Zn": "3 Au at 2.75 Å, 4 Ga (1 at 2.76 and 3 at 3.01 Å) and 4 Mg (1 at 2.87 and 3 at 2.95 Å)", "Ga": "3 Au at 2.57 Å, 4 Zn (1 at 2.76 and 3 at 3.01 Å) and 3 Mg at 2.79 Å"}, "lowest_mixture_of_other_formulas": [{"formula": "MgAuGa", "space_group": "P-62m", "share_of_atoms": 0.75, "formation_energy_eV_per_atom": -0.447, "structure_is_from": "the Materials Project"}, {"formula": "Zn", "share_of_atoms": 0.25}], "energy_above_that_mixture_meV_per_atom": 65}, "notes_on_the_results": {"notes": ["The crystal's relaxation began in space group Cm with 4 atoms in the primitive cell, and ended within 0.03 Å of the higher symmetry of space group R3m.", "No lower state came from starting with parallel spins."]}, "run_times": {"relaxation_and_ground_state": ["The learned potential PET-MAD, first guess at the structure, which DFT may not use (4 atoms): 21 s on 4 vCPUs (AMD EPYC).", "Our DFT code, r²SCAN single point, 4 runs (4 atoms): from 8 s (120 k-points, spin-polarised) to 21 s (448 k-points, spin-polarised, light settings) on 4 vCPUs (Intel Xeon), summing to 57 s.", "Our DFT code, r²SCAN relaxation (4 atoms, 480 k-points, 6 steps): 17 s on 4 vCPUs (AMD EPYC).", "Our DFT code, r²SCAN relaxation (4 atoms, 2,925 k-points, 5 steps): 27 s on 16 vCPUs (Intel Xeon).", "Our DFT code, r²SCAN single point with band energies (4 atoms, 648 k-points, bands at 818 k-points): 11 s on 16 vCPUs (AMD EPYC).", "Our DFT code, r²SCAN single point with density of states (4 atoms, 1,859 k-points): 17 s on 16 vCPUs (AMD EPYC).", "Our DFT code, r²SCAN+SOC single point with density of states (4 atoms, 1,859 k-points): 35 s on 16 vCPUs (AMD EPYC).", "Together these used 30 vCPU-minutes."]}}